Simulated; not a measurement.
{"formula": "SrHf0.375Sn0.625O3", "space_group": "I4/mcm", "property": "random alloy", "of": {"alloy": "SrHf1-xSnxO3", "x": 0.625}, "method": {"name": "r²SCAN on a special quasirandom cell of 120 atoms, at 0 K and without the entropy of mixing; the gap is HSE06's without spin–orbit coupling, self-consistent on one k-point, plus what a dense mesh adds in the end members, and with degenerate band edges averaged", "program": "The DFT code, and icet 4.0 for the arrangement", "known_error": "In our tests on crystals other than halides to which it gave 4 to 6 eV, HSE06 missed 14 measured band gaps by 0.4 eV on average, nearly always too narrow, and 28 edges of absorption by as much, either way."}, "notes": ["The distances are means over each shared site's 6 nearest atoms in the structure that is given, and leave out any bond that the cell has formed since.", "Coordinates of k are in the reciprocal axes of the conventional cell."], "caution": "Some of these results are doubtful; see the notes after them.", "structure": {"cell": {"a": 5.74, "c": 8.147}, "sites": [["Sr", "4b", 0, 0.5, 0.25], [{"Hf": 0.375, "Sn": 0.625}, "4c", 0, 0, 0], ["O", "4a", 0, 0, 0.25], ["O", "8h", 0.2124, 0.7124, 0]], "relaxed_in": "r²SCAN", "starting_structure": "one between the relaxed SrHfO3 and SrSnO3, both begun in the structure of SrHfO3, which is a calculated one from the Materials Project"}, "values": {"band_gap_eV": 4.6, "band_gap_with_spin_orbit_eV": 4.6, "gap_type": "indirect", "valence_top_at": "zone-boundary point k = (0.5, 0.5, 0)", "conduction_bottom_at": "Γ", "least_direct_gap_eV": 4.78, "bowing_at_this_x_eV": null, "end_members_gaps_in_this_structure_eV": {"SrHfO3": 5.72, "SrSnO3": 3.49}, "mixing_energy_meV_per_atom": -10.3, "interaction_parameter_eV_per_shared_site": -0.22, "formation_energy_eV_per_atom": -2.924, "density_g_per_cm3": 6.85, "volume_Å3_per_atom": 13.42, "volume_above_vegards_law_percent": 0.1, "mean_lengths_of_the_given_structures_bonds_Å": {"Hf–O": 2.07, "Sn–O": 2.06}}, "ground_state": {"method": "r²SCAN", "program": "dft", "energy_above_hull_meV_per_atom": 5}, "notes_on_the_results": {"notes": ["The cell didn't keep the structure that is given, since the atoms of one kind of site moved 0.32 Å together, so its values are those of a distorted form.", "The gap lies 0.3 eV above the line between the end members', which may come from a distortion that they weren't free to make, or from so small a cell's lack of the clusters that would narrow it.", "The bowing has no value, since the cell left the end members' symmetry. Taken as they stand, the gaps would give −1.16 eV.", "By a learned potential, SrHfO3 would distort in this structure and gain 4 meV per atom. Its energy and volume leave that out, while the alloy's cell was free to distort, so the mixing energy may be too low, and the departure from Vegard's law may be the distortion's.", "By a learned potential, SrSnO3 would distort in this structure and gain 4 meV per atom. Its energy and volume leave that out, while the alloy's cell was free to distort, so the mixing energy may be too low, and the departure from Vegard's law may be the distortion's.", "Among measured and predicted phases the hull is of Sr2HfSnO6 (P2_1/c) and SrSnO3 (Pnma), and lies 15 meV per atom below the end members in this structure, from which the mixing energy is taken.", "The structure is the supercell's average, in SrHfO3's symmetry, and the atoms lie up to 0.36 Å from its sites. A learned potential took the relaxation's first steps, and DFT finished it.", "The formation energy is relative to fcc Sr (ferromagnetic in r²SCAN, unlike the real metal; the moments lower that metal by about 8 meV per Sr atom), hcp Hf, grey Sn and O₂ molecules."]}, "run_times": {"this_property": ["r²SCAN single point, 3 runs (10 atoms): from 6 s (75 k-points) to 22 s (75 k-points, spin-polarised) on 4 vCPUs, summing to 44 s.", "r²SCAN relaxation (10 atoms, 75 k-points, 5 steps): 9 s on 4 vCPUs (Intel Xeon Platinum 8488C).", "r²SCAN single point with band energies, 2 runs (10 atoms, 75 k-points): 4 s (bands at 17 k-points) and 6 s (bands at 60 k-points) on 4 vCPUs (AMD EPYC 9R45).", "r²SCAN+SOC single point with band energies, 2 runs (10 atoms, 75 k-points): 19 s (bands at 10 k-points) and 26 s (with a search for the band edges over many further k-points) on 4 vCPUs (Intel Xeon).", "The learned potential PET-MAD, first guess at the structure, which DFT may not use (10 atoms): 11 s on 4 vCPUs (AMD EPYC).", "r²SCAN single point, 5 runs (10 atoms): from 7 s (75 k-points, spin-polarised) to 11 s (7×7×7 k-mesh) on 4 vCPUs (AMD EPYC), summing to 41 s.", "r²SCAN relaxation, 2 runs (10 atoms, 75 k-points, 5 steps): 8 s each on 4 vCPUs (AMD EPYC).", "r²SCAN relaxation (120 atoms, 2×2×2 k-mesh, 6 steps): 1.8 min on 16 vCPUs (AMD EPYC).", "r²SCAN single point with band energies, 4 runs (10 atoms): from 6 s (12 k-points, bands at 4 k-points) to 10 s (75 k-points, bands at 64 k-points) on 4 vCPUs (AMD EPYC), summing to 30 s.", "r²SCAN single point with band energies (120 atoms, 1 k-point, bands at 11 k-points): 78 s on 16 vCPUs (AMD EPYC).", "The learned potential PET-MAD, relaxations of the shaken end members, with the choice of their supercell (120 atoms): 5.8 min on 4 vCPUs (AMD EPYC).", "HSE06 single point with band energies, 4 runs (10 atoms, bands at 4 k-points): from 12 s to 16 s (both of those: 75 k-points) on 16 vCPUs (AMD EPYC), summing to 56 s.", "icet and the learned potential PET-MAD, search for a special quasirandom structure, and its relaxation to start DFT from (120 atoms): 2.3 min on 4 vCPUs (AMD EPYC).", "r²SCAN+SOC single point with band energies, 2 runs (10 atoms, 12 k-points, bands at 4 k-points): 13 to 15 s each on 4 vCPUs (AMD EPYC).", "r²SCAN+SOC single point with band energies (120 atoms, 1 k-point, bands at 2 k-points): 2.1 min on 16 vCPUs (AMD EPYC).", "HSE06 single point with unfolded bands (120 atoms, 1 k-point, bands at 4 k-points): 58 min on 16 vCPUs (AMD EPYC).", "Together these used 18 vCPU-hours.", "Of these, the runs added for a random alloy's supercell (methods run: r²SCAN, a learned potential, HSE06, r²SCAN+SOC) used 18 vCPU-hours.", "A calculation may also rest on runs that weren't added for it.", "Its runs, timed or not, include those on its pure end members."]}}